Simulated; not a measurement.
{"material": "amorphous Al₈₄Si₁₆ oxide", "nominal_atomic_percent": {"Al": 32.56, "O": 61.24, "Si": 6.2}, "how_its_cells_were_made": "The learned potential PET-MAD-S 1.6 cooled 6 melts of about 98 atoms (starting temperature 3100 to 3600 K) at 69 to 79 K/ps, with its pressure corrected to DFT's, to 45% of their starting temperature, and then to 300 K in a few ps. VASP, in r²SCAN+rVV10 without spin, then relaxed each glass's atoms and volume at 0 K. Springs kept the hot anions from pairing. So fast a quench leaves more disorder than a real glass has, and the composition may really crystallise or unmix.", "cell": "Number 6 of 6. One cell's values scatter about the glass's.", "atoms_in_the_cell": {"Al": 32, "O": 60, "Si": 6}, "structure": {"method": "A learned potential's quench, last relaxed in r²SCAN+rVV10 by our DFT code.", "cubic_cell_side_angstrom": 10.223, "positions_angstrom": {"Al": [[6.27, 0.03, 0.8], [4.66, 5.7, 6.67], [6.83, 0.78, 5.37], [1.3, 6.22, 7.2], [6.85, 4.02, 5.16], [7.5, 2.36, 2.66], [4.75, 9.75, 3.32], [2.99, 7.13, 4.13], [2.89, 1.02, 9.77], [0.83, 8.69, 4.92], [3.24, 1.85, 2.21], [0.39, 7.14, 1.87], [9.34, 6.11, 8.69], [8.63, 6.78, 4.26], [4.34, 4.94, 3.26], [0.19, 1.87, 3.65], [3.9, 1.6, 6.67], [9.6, 3.92, 5.3], [5.0, 7.41, 1.38], [2.51, 1.13, 4.61], [9.26, 10.22, 1.51], [6.42, 5.45, 9.62], [7.16, 5.58, 2.51], [2.39, 4.3, 5.67], [1.82, 9.2, 2.36], [2.63, 8.94, 7.16], [9.63, 4.44, 2.0], [8.91, 8.57, 6.67], [2.5, 8.21, 9.71], [8.11, 3.28, 8.07], [9.77, 0.95, 6.68], [1.27, 4.54, 10.13]], "O": [[4.08, 1.1, 3.61], [1.87, 2.23, 3.24], [8.29, 0.22, 6.06], [5.4, 9.09, 1.81], [6.43, 1.38, 1.79], [3.96, 2.04, 0.55], [3.33, 8.8, 3.46], [4.84, 6.99, 5.33], [9.01, 1.28, 2.7], [5.97, 9.5, 4.62], [4.45, 8.54, 7.47], [2.59, 9.78, 8.89], [0.46, 9.63, 6.57], [0.74, 4.84, 5.94], [0.11, 2.09, 5.44], [10.16, 8.9, 2.07], [2.0, 7.52, 8.23], [6.97, 2.28, 4.38], [1.19, 10.21, 3.96], [1.87, 7.91, 1.03], [3.02, 0.21, 6.1], [5.52, 4.28, 6.23], [9.1, 7.25, 10.02], [8.2, 3.38, 6.36], [1.68, 2.2, 9.28], [2.15, 7.76, 5.75], [9.39, 8.15, 4.92], [5.67, 1.14, 6.69], [3.94, 3.65, 2.18], [10.12, 3.36, 0.39], [5.57, 4.08, 10.18], [10.0, 0.7, 0.15], [9.93, 3.61, 3.53], [9.73, 6.96, 7.22], [4.12, 1.81, 8.38], [2.97, 5.33, 6.97], [4.26, 7.74, 10.0], [6.38, 6.3, 1.05], [3.04, 5.26, 4.36], [5.7, 0.07, 9.39], [7.87, 9.46, 0.68], [6.96, 7.22, 3.74], [2.98, 4.53, 10.12], [6.71, 7.86, 9.23], [2.98, 2.65, 5.65], [6.89, 2.3, 8.74], [8.67, 9.3, 8.31], [4.13, 6.55, 2.59], [8.99, 6.23, 2.57], [7.97, 4.93, 8.85], [9.55, 2.13, 8.2], [1.29, 7.44, 3.46], [6.03, 4.7, 3.61], [7.22, 7.84, 6.31], [8.29, 5.17, 4.85], [7.89, 3.98, 1.95], [0.61, 5.21, 8.67], [5.36, 6.16, 8.27], [0.71, 5.46, 1.31], [2.51, 0.35, 1.36]], "Si": [[8.18, 8.51, 9.57], [5.71, 1.32, 8.39], [4.16, 3.68, 0.52], [6.22, 7.86, 5.09], [0.14, 2.04, 9.65], [5.2, 7.79, 8.62]]}}, "density": {"method": "The volume that VASP's r²SCAN+rVV10 gave after the learned potential's quench.", "known_error": "It was 4% from the measured density (root mean square) in 45 oxide glasses and dense films.", "g_per_cm3": 3.1}, "thermal_conductivity": {"method": "Calculated by the harmonic theory of Allen and Feldman, in r²SCAN+rVV10 without spin, by our plane-wave PAW DFT code. That relaxed the cell's atoms again at its volume, to 0.003 eV/Å, and found its force constants by perturbation theory, at 500 eV and Γ. They were interpolated to 4×4×4 wavevectors, with the long-ranged forces of the Born charges. A mode's diffusivity sums its couplings to the others by the heat flux, and we gave that sum's delta function a Gaussian's standard deviation of 1.5 meV, which is four spacings of the lower half of the modes. The modes have Bose–Einstein statistics, and the structure is frozen at every temperature. Anharmonicity, the long free paths of sound waves, any electrons' heat and a film's interfaces are left out.", "known_error": "It usually reads low, and it failed its check on films. For about 55 bulk oxide glasses at room temperature, it gave a median 0.8 of the measured value, and 0.65 to 1.1 for eight in ten. About a quarter of those were measured as diffusivities, which we multiplied by our own heat capacities. For 19 oxide and nitride films the median was 0.8 too, but that range was 0.5 to 1.6, and it predicted the changes between one laboratory's films no better than assuming none. In–Zn and In–Ga–Zn oxides read 0.45 to 0.75, and no oxide of Hf or Zr could be checked. Other temperatures are nearly unchecked, and the cold values can be much lower still, as Si₃N₄'s was at 100 K.", "at_300_k_w_per_m_k": 1.39, "along_x_y_and_z_at_300_k_w_per_m_k": [1.42, 1.39, 1.37], "by_temperature_w_per_m_k": {"100 K": 0.55, "150 K": 0.863, "200 K": 1.1, "250 K": 1.27, "300 K": 1.39, "400 K": 1.56, "500 K": 1.65, "600 K": 1.71}}, "dielectric_response": {"method": "Perturbation theory in r²SCAN+rVV10 by our DFT code, on a shifted 2×2×2 mesh, with the ions' part from the harmonic modes at Γ. One soft mode can dominate that part in a cell.", "known_error": "These weren't themselves checked against measurements. In 356 oxide cells both constants were a median 2% above those of a method in VASP, whose static constant erred by about 25% against measured oxides. That one was 1.6 to 1.8 times too high for five of nine films with much La or Zr, and only 0.4 to 0.6 of the four highest measured constants, those of Nb₂O₅, SrTa₂O₆, LaLuO₃ and a bismuth borate.", "electronic_dielectric_constant": 2.76, "static_dielectric_constant": 8.18, "mean_born_charges_e": {"Al": 2.79, "O": -1.8, "Si": 3.14}}, "run_times": ["r²SCAN+rVV10 relaxation, perturbation theory with a field and Allen–Feldman sums in our DFT code (98 atoms): 341 s on 16 vCPUs (AMD EPYC)."]}